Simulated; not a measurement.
{"formula": "VO2", "space_group": "C2/m", "property": "lattice thermal conductivity", "of": {"temperature_K": 600}, "method": {"name": "the phonons' Boltzmann equation with three-phonon, four-phonon and isotope scattering but none by spins, and wave-like tunnelling between branches, on forces from r²SCAN+U", "program": "The DFT code, phono3py 4.13 and FourPhonon 1.3, with our own scripts for the force constants", "known_error": "In our test of r²SCAN near 300 K on 44 crystals that are bonded in three dimensions, it lay typically 13% above single crystals' measured values and 50% above polycrystals', and one in ten was off by a factor of 2. None of those was a metal or a magnet, or held hydrogen."}, "notes": ["The conductivity is a mean over directions, for the perfect lattice as it is at 0 K, whether or not that survives to this temperature.", "The force constants were fitted to the forces in 244 randomly displaced supercells, with Born charges found by perturbation theory with PBEsol+U, on the crystal as relaxed in that, with a U of 2.4 eV on V.", "The forces are those of the ferromagnetic state that was calculated, at 0 K. Heat that the spins carry is left out, and so is their scattering of phonons. That scattering would lower the lattice's part, above all where the spins are disordered. In our test at 300 K, MnF₂, MnO and MnTe, and NiO and Fe₂O₃ with a U, came out at 0.7 to 1.4 times their measured conductivities, but Cr₂O₃ at 3.4 times.", "The strongest bonds set the cubic forces' share, which says little of a loosely held atom.", "The carriers' medians are weighted by the heat that each mode carries, and that of the free path needn't be the product of the other two. These medians follow whichever modes still carry the heat, so more scattering can raise them.", "Branches are counted from the lowest at each wavevector.", "The phonons' mesh has 1,950 wavevectors, and a listed mode's share of the heat is that of all its equivalent wavevectors together. The modes nearest Γ also stand for the longer waves that the mesh misses, so their shares, and those of the lowest frequencies, depend on the mesh.", "Tunnelling between branches is in the conductivity, and is left out of the shares of the heat and of the medians.", "An element's sites are numbered in the order in which the structure lists them.", "The heat capacity and the diffusivity too are the vibrations' alone.", "Wavevectors q are in the reciprocal axes of the conventional cell.", "The remaining notes are on the crystal's structure and ground state.", "A crystal with this formula and space group has been made, but this one began from another, predicted structure, and needn't have the same arrangement of atoms.", "r²SCAN+U can choose the wrong magnetic order, or give one to a crystal that really has none.", "A U can give moments to a compound with one d electron that really has none, as it does the metal SrVO₃, and VO₂, whose ions really pair."], "caution": "The crystal's structure or ground state is in some doubt; see the notes after the results.", "structure": {"cell": {"a": 10.151, "b": 3.831, "c": 3.633, "beta": 109.94}, "sites": [["V", "4i", 0.1346, 0, 0.3434], ["O", "4i", 0.0869, 0, 0.8354], ["O", "4i", 0.3286, 0, 0.5717]], "relaxed_in": "r²SCAN+U (U = 1 eV on V)", "starting_structure": "a calculated one from the Alexandria database"}, "values": {"conductivity_W_per_m_K": 9.3, "conductivity_by_axis_W_per_m_K": {"a": 6.8, "b": 10, "c": 11}, "principal_conductivities_W_per_m_K": [6.6, 10, 11], "isotopically_pure_conductivity_W_per_m_K": 9.3, "conductivity_in_100_nm_grains_W_per_m_K": 7.1, "conductivity_by_axis_within_one_100_nm_grain_W_per_m_K": {"a": 4.8, "b": 8.0, "c": 8.6}, "frequency_below_which_heat_is_carried_in_100_nm_grains_cm-1": {"50%": 136, "90%": 351}, "percent_of_heat_by_the_lowest_three_branches_in_100_nm_grains": 72, "lattice_thermal_diffusivity_mm2_per_s": 2.7, "isochoric_heat_capacity_MJ_per_m3_K": 3.41, "heat_carriers": {"median_free_path_nm": 16, "median_speed_km_per_s": 3.9, "median_lifetime_ps": 3.3, "percent_of_heat_capacity_that_carries_half_the_heat": 1.8}, "frequency_below_which_heat_is_carried_cm-1": {"50%": 110, "90%": 321}, "percent_of_heat_by_frequency_cm-1": {"0 to 50": 18, "50 to 100": 27, "100 to 150": 21, "150 to 200": 11, "200 to 250": 6, "250 to 300": 4, "300 to 350": 4, "350 to 400": 2, "400 to 450": 1, "over 450": 5}, "percent_of_heat_by_branch": {"1": 30, "2": 30, "3": 19, "4": 4, "5": 3, "6": 2, "7 to 18": 12}, "modes_that_carry_the_most_heat": [{"branch": 2, "at": "q = (0, 1/13, 0)", "equivalent_wavevectors": 2, "frequency_cm-1": 26, "speed_km_per_s": 3.9, "lifetime_ps": 90, "percent_of_heat": 1.9}, {"branch": 2, "at": "q = (1/5, 0, 0)", "equivalent_wavevectors": 2, "frequency_cm-1": 32, "speed_km_per_s": 5.1, "lifetime_ps": 53, "percent_of_heat": 1.9}, {"branch": 1, "at": "q = (1/5, 0, 0)", "equivalent_wavevectors": 2, "frequency_cm-1": 23, "speed_km_per_s": 3.2, "lifetime_ps": 130, "percent_of_heat": 1.8}, {"branch": 1, "at": "q = (0, 1/13, 0)", "equivalent_wavevectors": 2, "frequency_cm-1": 22, "speed_km_per_s": 3.5, "lifetime_ps": 100, "percent_of_heat": 1.7}, {"branch": 1, "at": "q = (0, 0, 1/15)", "equivalent_wavevectors": 2, "frequency_cm-1": 25, "speed_km_per_s": 3.8, "lifetime_ps": 84, "percent_of_heat": 1.6}, {"branch": 2, "at": "q = (1/5, 0, −1/15)", "equivalent_wavevectors": 2, "frequency_cm-1": 29, "speed_km_per_s": 3.7, "lifetime_ps": 77, "percent_of_heat": 1.4}, {"branch": 3, "at": "q = (1/5, 0, 0)", "equivalent_wavevectors": 2, "frequency_cm-1": 50, "speed_km_per_s": 7.8, "lifetime_ps": 15, "percent_of_heat": 1.2}, {"branch": 2, "at": "q = (1/5, 1/13, 0)", "equivalent_wavevectors": 4, "frequency_cm-1": 45, "speed_km_per_s": 5.0, "lifetime_ps": 20, "percent_of_heat": 1.1}], "heat_capacity_weighted_anharmonic_linewidth_percent_of_frequency": 3.3, "cubic_forces_at_classical_thermal_displacements_percent_of_harmonic": 21, "four_phonon_percent_of_heat_carrying_phonons_scattering": 8, "tunnelling_percent_of_conductivity": 6}, "ground_state": {"method": "r²SCAN+U", "program": "dft", "energy_above_hull_meV_per_atom": 18, "magnetic_order": "ferromagnetic"}, "notes_on_the_results": {"notes": ["The direction of the lowest principal value lies 9° from the normal to b and c.", "The conductivity would be 9% higher without four-phonon scattering, and 1% lower in the relaxation-time approximation.", "Our own correction for the longest sound waves, which phono3py's mesh samples poorly, gives 9% of the conductivity.", "The grains' walls are taken to scatter every phonon. The conductivity in grains includes 0.57 W/(m K) of tunnelling, which was calculated again with the walls' scattering added to the modes' widths. The values by axis within one grain include tunnelling.", "Tunnelling isn't calculated again for the mean values without four-phonon scattering and with one isotope of each element, but is held at 0.57 W/(m K).", "By the fitted force constants, the lowest optical mode at Γ is 198 cm⁻¹, moving the atoms mostly along c, with 79% of its kinetic energy on V and 21% on O (15% on O2); and the lowest mode of the waves that double the cell, at the zone-boundary point q = (1, 0, 0), is 76 cm⁻¹, moving the atoms mostly along b, with 61% of its kinetic energy on V and 39% on O (21% on O2 and 18% on O1). A mode can be low because its atoms are heavy, so these shares needn't show which atom is held most loosely.", "A separate calculation of its harmonic spectrum, by frozen waves, found no imaginary mode at its own wavevectors.", "The remaining notes are on the crystal's structure and ground state.", "The crystal lies 18 meV per atom above another structure of this formula, one from our own calculations in space group P2_1/c.", "Another structure of this formula, a measured one (COD 3000344) in space group P2_1/c, lies 9 meV per atom below the crystal.", "The gap depends on the magnetic order: on the k-points of the final runs in r²SCAN+U, an order with opposed spins at +10.1 meV per V has a gap about 0.5 eV wider than the given order's."]}, "run_times": {"this_property": ["Drawing of randomly displaced supercells: 2 s on 4 vCPUs (AMD EPYC).", "r²SCAN+U single point, 194 runs (spin-polarised): from 9 s (24 atoms, 24 k-points) to 40 s (30 atoms, 60 k-points) on 16 vCPUs, summing to 49 min.", "r²SCAN+U single point, 54 runs (18 atoms, spin-polarised): from 25 s (24 k-points) to 40 s (36 k-points) on 4 vCPUs (AMD EPYC), summing to 29 min.", "PBEsol+U single point, 5 runs (6 atoms, spin-polarised): from 5 s (75 k-points, light settings) to 13 s (576 k-points) on 4 vCPUs (AMD EPYC), summing to 36 s.", "PBEsol+U search for the lowest filling of the orbitals, 2 runs (6 atoms, 32 k-points, spin-polarised, light settings): 3 to 5 s each on 4 vCPUs (AMD EPYC).", "PBEsol+U relaxation (6 atoms, 256 k-points, spin-polarised, 7 steps): 18 s on 4 vCPUs (AMD EPYC).", "PBEsol+U single point with band energies (6 atoms, 576 k-points, bands at 434 k-points, spin-polarised): 11 s on 16 vCPUs (AMD EPYC).", "PBEsol+U single point with band energies, 2 runs (6 atoms, 576 k-points, spin-polarised): 15 s (bands at 34 k-points) and 15 s (bands at 20 k-points) on 4 vCPUs (AMD EPYC).", "PBEsol+U DFPT permittivity and Born charges with their ground state (6 atoms, 336 k-points, further k-points of its own for the field's response, spin-polarised): 18 s on 16 vCPUs (AMD EPYC).", "phono3py and FourPhonon, phonon Boltzmann transport with three-phonon scattering and randomly sampled four-phonon processes, after a fit of force constants to given forces (6 atoms, 1,950 three-phonon q-points): 5.2 min on 16 vCPUs (AMD EPYC).", "Together these used 17 vCPU-hours."]}}